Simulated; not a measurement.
{"formula": "Co2Ir", "space_group": "Cm", "property": "orbital make-up of the electronic states", "method": {"name": "r²SCAN, with Löwdin's projections of the states", "program": "our DFT code", "known_error": "In our tests on 61 crystals, our DFT code and VASP agreed within 0.05 eV on a centre and 1 point on a share nine times in ten, but another choice of orbitals often changes a share by 10 to 60% of itself, and typically moves a centre by 0.1 eV, or by 0.3 for an early metal's d and 0.7 for a metal's p."}, "notes": ["Our DFT code projects the states on free atoms' orbitals, made orthogonal by Löwdin's method, and our own script averages over energy, so counts and shares are approximate.", "A shell's centre is the mean energy of the middle 80% of its filled states, over all its element's atoms, and its marks are the means around their 10% and 90% points. Its count includes its share of the bonds, so a formally empty shell has one too.", "Energies are from the Fermi level, and states are counted down to −12 eV. A shell may have gaps between its marks, so its centre is a mean and needn't be a level. Weight in a distant band can pull a mark far out, and the centre too.", "Densities of states are of both spins, and are converged to about 5%, except beside narrow peaks and in dips. Those at the Fermi level are averaged over about 0.1 eV, so beside a steep edge they take in its tail.", "The rest of the states lies in shells that aren't named, such as most elements' outer s, or in no orbital, as between the atoms. Most metals' empty p shells aren't projected on, so their neighbours' counts and shares take in part of that weight.", "These states are calculated without spin–orbit coupling, which would split Ir 5d.", "The remaining notes are on the crystal's structure and ground state.", "r²SCAN puts the magnetic metals Cr, Fe and Co too low in energy beside many of their compounds, so one that has been made can seem unstable, most of all where that element is among its competing phases.", "r²SCAN can give a metal moments that are too large, or that the real one lacks, and can choose the wrong order."], "structure": {"cell": {"a": 9.406, "b": 2.638, "c": 6.082, "beta": 104.44}, "sites": [["Co", "2a", 0, 0, 0], ["Co", "2a", 0.055, 0, 0.611], ["Co", "2a", 0.3373, 0, 0.6694], ["Co", "2a", 0.6662, 0, 0.348], ["Ir", "2a", 0.3894, 0, 0.2829], ["Ir", "2a", 0.7178, 0, 0.9383]], "relaxed_in": "r²SCAN", "starting_structure": "a calculated one from the Alexandria database"}, "values": {"filled_shells": {"Co 3d": {"electrons_per_atom": 7.7, "centre_eV": -2.69, "lower_mark_eV": -5.0, "upper_mark_eV": -0.7}, "Ir 5d": {"electrons_per_atom": 8.0, "centre_eV": -3.66, "lower_mark_eV": -6.2, "upper_mark_eV": -0.8}}, "states_at_the_fermi_level_per_eV_per_atom": 0.78, "mean_states_per_eV_per_atom_in_ranges_from_the_fermi_level": {"−1.5 to 0 eV": 1.37, "−0.3 to 0 eV": 0.82, "0 to 0.3 eV": 0.73, "0 to 1.5 eV": 1.02}, "shares_at_the_fermi_level_percent": {"Co 3d": 66, "Ir 5d": 26, "the rest": 8}, "states_at_the_fermi_level_per_eV_per_atom_of_its_element": {"Co 3d": 0.78, "Ir 5d": 0.6}}, "ground_state": {"method": "r²SCAN", "program": "our DFT code", "energy_above_hull_meV_per_atom": 22, "magnetic_order": "ferromagnetic"}, "notes_on_the_results": {"notes": ["Within 1.5 eV of the Fermi level the density of states, per eV and atom and averaged over about 0.1 eV, is highest (1.72) at −0.90 eV. Within 1.5 eV of the Fermi level it is lowest (0.72) at +0.25 eV."]}, "run_times": {"this_property": ["Our DFT code, r²SCAN single point with density of states (6 atoms, 1,176 k-points, 7,436-point k-mesh for the density of states, spin-polarised): 2.9 min on 16 vCPUs (AMD EPYC)."]}}